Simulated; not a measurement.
{"formula": "Cs2LiY(BH4)6", "space_group": "Fm-3", "property": "dielectric response", "method": {"name": "r²SCAN perturbation theory, at 0 K", "program": "dft", "known_error": "In our tests against measurements, in r²SCAN, electronic permittivities of main-group and closed-shell compounds were typically 4% too high (65 crystals), and static ones under 20 were 4% off (85, mostly measured at room temperature)."}, "notes": ["Harmonic stretches of bonds to H lie several per cent above the real ones.", "The indices and the reflectance, at normal incidence, hold well below the gap and above the vibrations, and the polarisability is by Clausius and Mossotti's relation.", "Tensors have x along a and y in the plane of a and b, and a Born tensor is that of the atom at its site's listed position, with a row for each direction of the field. An element's sites are numbered in the structure's order.", "The listed frequencies are harmonic, at Γ and transverse, with each degenerate set given once. Stability away from Γ wasn't calculated.", "The remaining notes are on the crystal's structure and ground state.", "The gap in r²SCAN is typically 20 to 30% too narrow, by our tests."], "structure": {"cell": {"a": 11.099}, "sites": [["Cs", "8c", 0.25, 0.25, 0.25], ["Li", "4a", 0, 0, 0], ["Y", "4b", 0.5, 0.5, 0.5], ["B", "24e", 0.2507, 0, 0], ["H", "48h", 0, 0.0911, 0.1909], ["H", "48h", 0, 0.1851, 0.4092]], "relaxed_in": "r²SCAN", "starting_structure": "a calculated one from the Materials Cloud three-dimensional crystals database, as copied in the data set Massive Atomic Diversity"}, "values": {"static_permittivity": 11.0, "electronic_permittivity": 2.82, "ionic_permittivity": 8.22, "refractive_index": 1.68, "principal_refractive_indices": [1.678, 1.678, 1.678], "birefringence": 0.0, "reflectance_below_the_gap": 0.064, "electronic_polarisability_Å3_per_formula_unit": 30.8, "static_permittivity_tensor": [[11.0, 0, 0], [0, 11.0, 0], [0, 0, 11.0]], "electronic_permittivity_tensor": [[2.82, 0, 0], [0, 2.82, 0], [0, 0, 2.82]], "born_charges_e": [{"site": "Cs", "mean": 1.33}, {"site": "Li", "mean": 1.31}, {"site": "Y", "mean": 3.22}, {"site": "B", "mean": 0.28, "tensor": [[0.39, 0, 0], [0, 0.21, 0], [0, 0, 0.25]]}, {"site": "H1", "mean": -0.33, "tensor": [[-0.18, 0, 0], [0, -0.43, 0.13], [0, 0.19, -0.37]]}, {"site": "H2", "mean": -0.41, "tensor": [[-0.16, 0, 0], [0, -0.71, -0.19], [0, -0.14, -0.37]]}], "infrared_active_frequencies_cm-1": [62, 119, 183, 201, 325, 366, 607, 1062, 1161, 1185, 1327, 2303, 2320, 2460, 2505], "permittivity_that_each_adds": [2.35, 4.2, 0.38, 0.83, 0.18, 0.09, 0.0, 0.02, 0.06, 0.0, 0.03, 0.03, 0.01, 0.02, 0.01], "other_optical_frequencies_cm-1": [44, 104, 235, 309, 311, 312, 381, 406, 419, 645, 1063, 1166, 1182, 1184, 1184, 1191, 1201, 1336, 1349, 2306, 2320, 2334, 2456, 2478, 2504], "highest_polar_longitudinal_frequency_cm-1": 2510}, "ground_state": {"method": "r²SCAN", "program": "dft", "energy_above_hull_meV_per_atom": 0, "magnetic_order": "none"}, "notes_on_the_results": {"notes": ["Of the 8.22 that the ions add to the mean permittivity, 4.20 comes from the vibration at 119 cm⁻¹ (kinetic energy 93% Li), 2.35 from that at 62 cm⁻¹ (41% Cs, 32% Y and 19% B) and 0.83 from that at 201 cm⁻¹ (59% B, 22% H and 19% Y). The polar vibrations' mean frequency, weighted by what each adds and taken over inverse squares, is 93 cm⁻¹.", "The lowest optical vibration's kinetic energy is 100% Cs, and the highest one's 90% H and 10% B.", "The structure's symmetry forbids piezoelectricity."]}, "run_times": {"this_property": ["r²SCAN DFPT Γ-point phonons, permittivity and Born charges with their ground state (34 atoms, 3×3×3 k-mesh, 4×4×4 k-mesh for the field's response in a reduced basis, 8×8×8 k-mesh for the sum of the electric susceptibility): 2.6 min on 16 vCPUs (AMD EPYC)."]}}